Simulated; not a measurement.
{"what": "Modifying a surface, as before an etch: added N, on bare Al(110)", "coverage": "4 N atoms in the cell, which is 4.4 per nm², or 1/2 for each (1×1) cell of the unreconstructed face", "series": "The coverage changes, through 1, 2, 4, 6, 8, 12 and 16 in the cell.", "method": "Plane-wave PAW DFT in our DFT code, with a smooth cutoff centred on 570 eV, a shifted 3×4 mesh, a dipole correction, and Gaussian smearing of 0.2 eV, extrapolated to zero. Slabs and gases were relaxed in r²SCAN+rVV10. RPBE and rev-vdW-DF2 are single points on the r²SCAN+rVV10 structures and lattice, and of those only rev-vdW-DF2 has dispersion. The cell keeps the untreated lattice, so a modified layer can be strained. Energies have no zero-point, thermal or spin–orbit terms, and none is a barrier. Each slab's energy had a search for lower electronic states, spin-polarised ones included. Each gas is the lowest of a few shapes, in each functional's own lowest spin, which needn't be the measured ground state.", "starting_surface": "Al₆₄, over 90.0 Å². The slab was cut from the bulk crystal, with 8 atomic layers. The lowest 3 are held at the bulk's places.", "search": "Basin hopping with short anneals, on the learned potentials PET-MAD-XS and PET-MAD-S (1.6), which have no spin, tried 6,079 structures, with the added atoms on the surface, in its bonds and beneath it. From the lowest, 200 more were tried on another learned potential. The lowest structures at a lower coverage (repeated at other sites) and with other added elements were also tried here, first on a learned potential. The surface's own atoms could move, but none was added or lost. A structure didn't count if a molecule had come off, if two like added atoms had bonded, if one lay among the held atoms, or if it stood over 6 Å above the starting top. DFT calculated 17 of them and relaxed 9, with PET-MAD-S choosing the optimiser's steps. DFT ranked them without spin, apart from the few that had a search for lower states. The lowest in this cell needn't be the real surface's form, nor one that it can reach.", "known_errors": "This kind's check against measurements passed for structures, and missed for energies and levels. In r²SCAN+rVV10, 25 bond lengths of adatoms on metals, Si and Ge were off by a mean 1.3% (0.03 Å), and the commonest site was right in all 30 layers, though for I on Ni(100) the lowest structure was a rebuilt one, and not the measured overlayer. It overbound H, O, Cl and I on metals by a mean 12% of the bond to the free atom (0.41 eV in 14 cases, against a mark of 8%), and by 28% in the four with a halogen. On those 14, rev-vdW-DF2 erred by 12% and RPBE by 5%. They take the lowest calculated coverage, which can be below the measured one. In r²SCAN+rVV10, eight changes of a work function, ionisation energy or electron affinity were off by a mean 38% (0.51 eV, against a mark of 25%), and 11 of 12 measured signs were right. The largest error was 87% (2.6 eV), for O on diamond, where the search found a rebuilt layer that the real surface needn't have. Against nine measured enthalpies of reactions among main-group gases, the bare electronic energies were off by a mean 2% (0.16 eV) in r²SCAN+rVV10, 8% in RPBE, 5% in rev-vdW-DF2 and 2% in HSE06. Against four of tungsten's fluorides, which also lack spin–orbit coupling, r²SCAN+rVV10 overbound by a mean 7% (0.9 eV). Removal energies haven't been checked against measurements, and aren't etch rates. They can jump by several eV between coverages, with how well the hole heals. Of about 1,600 whose remaining atoms another calculation also reached, a fifth were over 10% lower with the rest in its lowest known form. RPBE's removal energies can be far below the others'. In one test each on Si, TiN and HfO₂, relaxing the slabs in RPBE at its own volume raised them by 1, 5 and 19% (up to 0.65 eV), which closed under a fifth of that difference. A second search, twice as hard and from another seed, ended over 0.05 eV a cell above or below the first in 3 of 78 plain overlayers, and in 33 of 76 rebuilt layers. Those 33 differed by a median 3% of the mean reaction energy (0.04 eV), and four by over 10%. On the same structures and one k-point, VASP differed from our DFT code by a mean 0.7% in both 173 reaction energies (0.01 eV) and 100 removal energies (0.03 eV). Lower structures can still have been missed. A rebuilt layer's shift of levels depends on the structure that its search ended in, which all the methods share. In 76 such layers a second search moved it by a mean 22% (0.24 eV) in r²SCAN+rVV10, and by up to 2 eV, with a change of sign. It moved 78 plain overlayers' shifts by a mean 4%, and seven of those by 0.05 to 0.5 eV.", "lowest_structure_in_r²SCAN+rVV10": "Back bonds broken in the cell: 6. Added atoms that lie beneath a neighbour: 3. Atoms other than H, N, O, S and halogens that lie over 1.2 Å from the starting places that they best match: 1 Al (up to 3.7 Å). New bonds among the surface's own atoms: 2 Al–Al.", "reaction_energies_eV (negative is downhill)": [{"reaction": "1/2 N₂(g) → N(surface)", "mean_from_the_starting_surface": {"r²SCAN+rVV10": -1.75, "RPBE": -1.04, "rev-vdW-DF2": -1.62}, "methods_on_its_sign": "they agree", "mean_from_2_to_4_in_the_cell": {"r²SCAN+rVV10": -1.93, "RPBE": -1.26, "rev-vdW-DF2": -1.75}}, {"reaction": "N(g) → N(surface)", "mean_from_the_starting_surface": {"r²SCAN+rVV10": -6.54, "RPBE": -6.1, "rev-vdW-DF2": -6.78}, "methods_on_its_sign": "they agree"}, {"reaction": "NH₃(g) → N(surface) + 3/2 H₂(g)", "mean_from_the_starting_surface": {"r²SCAN+rVV10": -0.75, "RPBE": -0.24, "rev-vdW-DF2": -0.78}, "methods_on_its_sign": "they agree"}], "taking_off_an_atom": {"about": "The energy to take one atom of the surface into the gas, alone or with ligands from within 5 Å. PET-MAD-S ranked up to 12 unlike atoms that have enough within that reach, mostly with only their own and the nearest others, and DFT relaxed what the easiest of those left behind. That had no further search, so each value is an upper bound on its reaction's energy in this cell. A lone atom was taken from a modified site. Bonds and moves are net changes, since a like atom can drop into the hole. Only these products were tried.", "from_this_surface": [{"leaves_as": "Al(g)", "its_unpaired_electrons_in_r²SCAN+rVV10": 1, "energy_eV": {"r²SCAN+rVV10": 4.03, "RPBE": 3.3, "rev-vdW-DF2": 3.49}, "methods_on_the_sign": "they agree", "bonds_cut": {"Al–Al": 11, "Al–N": 1}, "atoms_tried": 10, "largest_move_of_the_rest_Å": 0.39}], "from_the_starting_surface": [{"leaves_as": "Al(g)", "its_unpaired_electrons_in_r²SCAN+rVV10": 1, "energy_eV": {"r²SCAN+rVV10": 3.92, "RPBE": 3.27, "rev-vdW-DF2": 3.48}, "methods_on_the_sign": "they agree", "bonds_cut": {"Al–Al": 7}, "atoms_tried": 3, "largest_move_of_the_rest_Å": 0.09}]}, "the_modified_layer": {"about": "All in r²SCAN+rVV10, as means over each group. For the surface's own atoms, two numbers are the values before and after the modification. Bonds are judged by distance. A back bond joins two of the starting surface's atoms, other than H and terminal groups, and counts as broken once it's 25% longer or another atom has gone into it. ICOHP (more negative for a stronger covalent bond, and not a bond energy) and the bond order ICOBI come from our DFT code's own, still provisional projection, and compare only between bonds of the same elements. Bader's charges are left out where their basins are in doubt. Löwdin's depend on the projection, and show only trends.", "added_atoms": [{"atoms": "3 N, bonded to 4 Al, with at least one of those over 0.6 Å above it", "height_over_those_Å": 0.42, "Löwdin_charge_e": -0.99, "N–Al": {"length_Å": 1.908, "range_Å": [1.85, 2.05], "ICOHP_eV": -5.09, "ICOBI": 0.59}}, {"atoms": "1 N, bonded to 4 Al", "height_over_those_Å": 0.5, "Löwdin_charge_e": -1.0, "N–Al": {"length_Å": 1.897, "range_Å": [1.84, 1.98], "ICOHP_eV": -5.12, "ICOBI": 0.58}}], "lowest_and_highest_added_atom_over_the_starting_top_Å": [-0.99, 0.55], "mean_distance_to_the_nearest_like_added_atom_Å": {"N": 2.86}, "the_surface's_atoms": [{"atoms": "7 Al, bonded to 1 N of the added atoms", "rise_Å": 0.11, "Bader_charge_e": [0.02, null], "change_of_Löwdin_charge_e": 0.28, "back_bonds_an_atom": {"before": 10.0, "kept": 9.9, "broken": 0.1, "new": {"Al": 0.1}}, "kept_back_bonds": {"to": "Al", "length_Å": [2.812, 2.871], "ICOHP_eV": [-1.86, -1.56], "ICOBI": [0.279, 0.223]}}, {"atoms": "3 Al, bonded to 2 N of the added atoms", "rise_Å": 0.49, "Bader_charge_e": [-0.02, null], "change_of_Löwdin_charge_e": 0.62, "back_bonds_an_atom": {"before": 8.3, "kept": 5.7, "broken": 2.7, "new": {"Al": 0.7}}, "kept_back_bonds": {"to": "Al", "length_Å": [2.81, 2.846], "ICOHP_eV": [-1.99, -1.59], "ICOBI": [0.313, 0.222]}}, {"atoms": "1 Al, bonded to 3 N of the added atoms", "rise_Å": -0.1, "Bader_charge_e": [-0.07, null], "change_of_Löwdin_charge_e": 0.88, "back_bonds_an_atom": {"before": 7.0, "kept": 7.0, "new": {"Al": 1.0}}, "kept_back_bonds": {"to": "Al", "length_Å": [2.79, 2.887], "ICOHP_eV": [-2.21, -1.01], "ICOBI": [0.37, 0.107]}}], "broken_back_bonds_in_the_cell": 6}, "levels_eV": {"work_function_before_and_after": {"r²SCAN+rVV10": [4.18, 3.76], "RPBE": [4.03, 3.62], "rev-vdW-DF2": [4.26, 3.88]}, "its_change": {"r²SCAN+rVV10": -0.42, "RPBE": -0.4, "rev-vdW-DF2": -0.38}}, "other_structures": {"others_that_r²SCAN+rVV10_relaxed_to_within_0.01_to_0.2_eV_a_cell": 6, "some_with_other_sites_or_bonds (which needn't be the next lowest)": [{"r²SCAN+rVV10_energy_above_this_one_eV_a_cell": 0.01, "added_atoms": "2 N bonded to 3 Al; 2 N bonded to 4 Al, with at least one of those over 0.6 Å above it. Broken bonds of the surface's own: 6."}]}, "structure": {"about": "Relaxed in r²SCAN+rVV10, in Cartesian Å, and without its 40 deepest atoms.", "cell": [[11.281, 0.0, 0.0], [0.0, 7.977, 0.0], [0.0, 0.0, 29.0]], "added": ["N 7.06 6.98 12.36", "N 4.33 7.08 12.34", "N 5.67 2.01 11.67", "N 8.44 1.08 10.82"], "others": ["Al 5.66 6.00 13.17", "Al 5.23 3.74 12.18", "Al 8.75 7.65 12.00", "Al 0.09 7.83 11.91", "Al 2.71 7.85 11.88", "Al 0.00 3.95 11.83", "Al 2.64 3.91 11.78", "Al 5.73 0.17 11.71", "Al 7.11 5.78 10.70", "Al 4.21 5.98 10.62", "Al 10.01 2.04 10.51", "Al 1.44 1.92 10.49", "Al 9.93 5.85 10.43", "Al 7.08 2.28 10.43", "Al 1.41 5.92 10.41", "Al 4.19 2.01 10.34", "Al 8.44 0.04 9.15", "Al 0.02 7.95 9.05", "Al 2.84 7.93 9.05", "Al 5.64 7.87 9.00", "Al 0.03 3.94 9.00", "Al 8.46 4.03 8.99", "Al 2.84 3.97 8.98", "Al 5.63 4.09 8.97"]}, "run_times": ["r²SCAN+rVV10 relaxation of the starting surface in our DFT code, with other functionals' single points (64 atoms): 290 s on 16 vCPUs (AMD EPYC).", "r²SCAN+rVV10 relaxations of a gas in our DFT code, with other functionals' single points, 5 runs (1 to 4 atoms): 29 to 1,029 s each on 8 vCPUs (AMD EPYC, Intel Xeon).", "relaxations with the treatment undone, on the learned potential PET-MAD-S (1.6): 38 s on 32 vCPUs (Intel Xeon).", "r²SCAN+rVV10 relaxations of the surfaces that products leave behind, in our DFT code, with other functionals' single points, 2 runs (63 to 67 atoms): 539 to 593 s each on 32 vCPUs (AMD EPYC, AMD EPYC 9755).", "basin hopping on the learned potentials PET-MAD-XS and PET-MAD-S (1.6), 2 runs (68 atoms): 588 to 704 s each on 16 vCPUs (AMD EPYC).", "random changes to structures, with no calculation: 7 s on 4 vCPUs (Intel Xeon).", "relaxations with a learned potential, and not DFT, 3 runs (68 atoms): 1 to 31 s each on one shared H100.", "r²SCAN+rVV10 relaxations of a coverage's candidates in our DFT code, with other functionals' single points (68 atoms): 1,025 s on 32 vCPUs (Intel Xeon)."]}